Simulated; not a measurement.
{"formula": "NiTi6N3", "space_group": "P2_1/m", "property": "relaxed structure and formation energy", "method": {"name": "r²SCAN", "program": "dft", "known_error": "On compounds other than oxides and halides in our tests, it missed measured formation enthalpies by 0.06 eV per atom and volumes by 1.6% on average. Its competing phases and elements may have used any of our builds. Put on one zero, their energies agreed within 0.13 meV per atom in nine of ten, but about one magnetic run in fifty ended in another state."}, "notes": ["A learned potential took the relaxation's first steps, and DFT finished it. No distortion of lower symmetry was looked for, except any that an order of spins or orbitals brings, so the crystal may be unstable against one.", "The hull is built from a list of measured and predicted phases of these elements, in the same method. Most of those were relaxed by a learned potential and then loosely by DFT, which in a few left the potential's cell as it was.", "In our tests the cohesive energies of 22 transition metals missed by 0.4 eV per atom on average, and a compound carries its elements' errors in proportion.", "The states at the Fermi level are averaged over about 0.1 eV.", "A label such as Ti1 counts that element's sites, in the structure's order.", "Our list of phases has no other structure of this formula, so none was compared."], "structure": {"cell": {"a": 9.023, "b": 2.999, "c": 9.484, "beta": 110.47}, "sites": [["Ni", "2e", 0.1282, 0.25, 0.3889], ["Ti", "2e", 0.035, 0.25, 0.8714], ["Ti", "2e", 0.2704, 0.25, 0.1624], ["Ti", "2e", 0.4315, 0.25, 0.7213], ["Ti", "2e", 0.6455, 0.25, 0.5615], ["Ti", "2e", 0.659, 0.25, 0.063], ["Ti", "2e", 0.863, 0.25, 0.3706], ["N", "2e", 0.2281, 0.25, 0.7816], ["N", "2e", 0.4639, 0.25, 0.3582], ["N", "2e", 0.8521, 0.25, 0.9796]], "relaxed_in": "r²SCAN", "before_relaxation": {"source": "a calculated one from the Alexandria database", "space_group": "P2_1/m", "cell": {"a": 9.065, "b": 3.016, "c": 9.517, "beta": 110.22}, "sites": [["Ni", "2e", 0.1278, 0.25, 0.3884], ["Ti", "2e", 0.0368, 0.25, 0.873], ["Ti", "2e", 0.2684, 0.25, 0.1636], ["Ti", "2e", 0.4332, 0.25, 0.7229], ["Ti", "2e", 0.644, 0.25, 0.5593], ["Ti", "2e", 0.6597, 0.25, 0.0619], ["Ti", "2e", 0.8616, 0.25, 0.3695], ["N", "2e", 0.2296, 0.25, 0.7827], ["N", "2e", 0.4622, 0.25, 0.357], ["N", "2e", 0.8518, 0.25, 0.9778]]}}, "values": {"formation_energy_eV_per_atom": -1.299, "energy_above_hull_meV_per_atom": 72, "cohesive_energy_eV_per_atom": 6.01, "band_gap_eV": 0.0, "states_at_fermi_level_per_eV_per_atom": 0.51, "unenhanced_sommerfeld_coefficient_mJ_per_K2_per_mol_of_atoms": 1.2, "density_g_per_cm3": 5.36, "volume_Å3_per_atom": 12.02, "magnetic_order": "none", "dimensions_of_bonding": 3, "is_polar": false, "nearest_neighbours_Å": {"Ti–N": 2.04, "Ni–Ti": 2.34}, "neighbours": {"Ni": "8 Ti at 2.34 to 2.86 Å and 2 Ni at 3.00 Å", "Ti1": "4 N (2 at 2.07, 1 at 2.19 and 1 at 2.23 Å), 2 Ni at 2.82 Å and 11 Ti at 2.83 to 3.14 Å", "Ti2": "3 N at 2.06 Å, 11 Ti at 2.83 to 3.05 Å and 1 Ni at 2.86 Å", "Ti3": "3 N (2 at 2.05 and 1 at 2.10 Å) and 12 Ti at 2.84 to 3.17 Å", "Ti4": "3 N (1 at 2.05 and 2 at 2.08 Å), 2 Ni at 2.44 Å and 10 Ti at 2.84 to 3.10 Å", "Ti5": "3 N (2 at 2.10 and 1 at 2.15 Å) and 12 Ti at 2.85 to 3.17 Å", "Ti6": "2 N at 2.04 Å (94° apart), 3 Ni (1 at 2.34 and 2 at 2.71 Å) and 10 Ti at 2.85 to 3.18 Å", "N1 and N3": "6 Ti at 2.04 to 2.23 Å [NTi₆ octahedron, angles 86 to 96°]", "N2": "6 Ti (3 at 2.05, 1 at 2.06 and 2 at 2.08 Å) [NTi₆ octahedron, angles 87 to 94°]"}, "lowest_mixture_of_other_formulas": [{"formula": "Ti4NiN2", "space_group": "Cmcm", "share_of_atoms": 0.7, "formation_energy_eV_per_atom": -1.333, "structure_is_from": "Alexandria"}, {"formula": "Ti2N", "space_group": "P4_2/mnm", "share_of_atoms": 0.3, "formation_energy_eV_per_atom": -1.458, "structure_is_from": "the Materials Project"}], "energy_above_that_mixture_meV_per_atom": 72}, "notes_on_the_results": {"notes": ["Through its 2 to 4 N, each Ti shares edges with 1 to 5 Ti, and corners with 8 to 13 Ti (Ti–N–Ti 86 to 179°). That count leaves out Ni.", "The formation energy is relative to ferromagnetic fcc Ni, ω-Ti (lower in r²SCAN than its usual form) and N₂ molecules.", "No lower state came from starting with parallel or opposed spins."]}, "run_times": {"relaxation_and_ground_state": ["The learned potential PET-OMat, first guess at the structure, which DFT may not use (20 atoms): 7 s on 4 vCPUs (AMD EPYC).", "r²SCAN single point (20 atoms, 48 k-points, spin-polarised): 54 s on 4 vCPUs (Intel Xeon).", "r²SCAN single point, 12 runs: from 10 s (20 atoms, 140 k-points, light settings) to 89 s (40 atoms, 72 k-points, spin-polarised, light settings) on 16 vCPUs (Intel Xeon), summing to 8.0 min.", "r²SCAN relaxation (20 atoms, 168 k-points, 6 steps): 40 s on 16 vCPUs (Intel Xeon).", "r²SCAN single point with band energies (20 atoms, 192 k-points, bands at 276 k-points): 64 s on 16 vCPUs (Intel Xeon).", "Together these used 2.7 vCPU-hours."]}}